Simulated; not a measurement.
{"formula": "Mn2Te3", "space_group": "C2/m", "property": "magnetic ground state among collinear orders", "method": {"name": "r²SCAN+rVV10", "program": "dft", "known_error": "On metals of V to Ni other than oxides and halides in our tests, it told rightly whether a magnet has a net moment or is an antiferromagnet in 82 of 96, made strong magnets' net moments 14% too large on average, and gave moments to 13 of 22 that have no magnetic order. Its competing phases and elements may have used any of our builds. Put on one zero, their energies agreed within 0.13 meV per atom in nine of ten, but about one magnetic run in fifty ended in another state."}, "notes": ["The moments are spins alone, and a site's is that within a sphere whose radius is about 0.4 of its atom's shortest bond.", "A label such as Mn1 counts that element's sites, in the structure's order.", "The values with spin–orbit coupling rest on a further run, with no atom moved and the spins started along c. All the others leave it out.", "The polarisation is averaged over about 0.1 eV.", "Moments that are too large can reverse the polarisation's sign, as they do in iron.", "In our tests, without rVV10, r²SCAN made most magnetic metals' net moments too large, a few by over half. A weak moment can be several times too large, and even a large one may not be real.", "r²SCAN's large moments on Mn made several metals' volumes over 5% too large in our tests."], "caution": "Some of these results are doubtful; see the notes after them.", "values": {"magnetic_order": "ferromagnetic", "kind_of_order_is_decided_in_this_method": true, "net_moment_μB_per_formula_unit": 8.0, "magnetisation_T": 0.71, "site_moments_μB": {"Mn1": 4.05, "Mn2": 4.21, "Mn3": 4.06, "Te1": -0.13, "Te2": -0.14}, "spin_polarisation_at_fermi_level_percent": 96, "with_spin_orbit": {"sizes_of_spin_moments_μB": {"Mn": {"from": 4.07, "to": 4.21}}, "net_spin_moment_μB_per_formula_unit": 8.06}, "without_it_on_the_same_k_points": {"sizes_of_spin_moments_μB": {"Mn": {"from": 4.06, "to": 4.21}}, "net_spin_moment_μB_per_formula_unit": 8.01}, "list_of_orders": [{"order": "parallel spins", "energy_meV_per_magnetic_atom": 0}, {"order": "spins opposed in none of the Mn3–Mn3 pairs at 3.79 Å, all of the Mn1–Mn3 pairs at 3.91 Å, none of the Mn1–Mn2 pairs at 3.93 Å, none at 5.64 Å and none of the Mn2–Mn3 pairs at 5.65 Å", "energy_meV_per_magnetic_atom": 54}, {"order": "spins opposed in all of the Mn3–Mn3 pairs at 3.79 Å, half of the Mn1–Mn3 pairs at 3.91 Å, all of the Mn1–Mn2 pairs at 3.93 Å, none at 5.64 Å and none of the Mn2–Mn3 pairs at 5.65 Å", "energy_meV_per_magnetic_atom": 57}, {"order": "spins opposed in none of the Mn3–Mn3 pairs at 3.79 Å, none of the Mn1–Mn3 pairs at 3.91 Å, all of the Mn1–Mn2 pairs at 3.93 Å, all at 5.64 Å and all of the Mn2–Mn3 pairs at 5.65 Å", "energy_meV_per_magnetic_atom": 133}]}, "structure": {"cell": {"a": 6.841, "b": 11.9, "c": 6.913, "beta": 110.25}, "sites": [["Mn", "2a", 0, 0, 0], ["Mn", "2d", 0, 0.5, 0.5], ["Mn", "4g", 0, 0.341, 0], ["Te", "4i", 0.2492, 0, 0.74], ["Te", "8j", 0.2488, 0.3358, 0.7617]], "relaxed_in": "r²SCAN+rVV10", "starting_structure": "a calculated one from the Alexandria database"}, "ground_state": {"method": "r²SCAN+rVV10", "program": "dft", "energy_above_hull_meV_per_atom": 13}, "notes_on_the_results": {"notes": ["By their coarse meshes of k-points, the list's energies can be several meV off.", "The pairs that Te bridges at over 140° are Mn–Te–Mn at 5.65 Å (176 to 178°).", "This is the lowest state found from 17 collinear starts. The list's distances and energies, per Mn, are from rougher runs with fewer k-points, on the structure relaxed from parallel spins. With the two compared states relaxed and with the full k-points, the best other state lies 50 meV per Mn higher. The list leaves out further states, from +82 up.", "It isn't a half-metal: the minority spin has a gap of 0.37 eV, but the Fermi level lies 0.07 eV below it."]}}